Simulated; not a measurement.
{"series": "Binding of C₂H₃N₃, to give Cu(II) with n × 1,2,4-triazole, at a net charge of +2", "what_changes": "the number of ligands, n", "about": "These values are gathered from the members' own records, and the series may have further members that aren't given here. A pair of members is compared in the methods that have both. The methods disagree on it if two put it in opposite orders, each by more than any stated margin, and it's otherwise too close to tell if one is within that margin. Signs are counted likewise. A percentage is null where the mean size is within the margin. Agreement between methods doesn't show that they're right.", "quantities": [{"quantity": "log₁₀ K of binding, with 12 outer waters", "methods_and_checks": ["Single points in def2-TZVPD and SMD water, with any CCSD(T) in a local approximation (DLPNO) and near its basis limit, on B3LYP-D4's structures and vibrations of the lowest forms that a learned potential proposed, at 25 °C. Any CCSD(T) has ωB97M-V's outer waters. All methods share their arrangements, which scatter by about 6 kJ/mol a solute, so small differences between members may be chance. Against 553 binding constants that were measured, or follow from measured constants, ωB97M-V's values with 12 outer waters were 2.5 powers of ten off on average (50% of their mean size), with a mean error of +1.8. The other methods' average misses were: PBE0-D3(BJ) 3.3, r²SCAN-D4 2.9, CCSD(T) 2.5 (on 131). Between like-charged cases that differ only in the ion or the ligand, the 2741 changes were off by 67% of their measured mean size, and 92% of the 1754 of a power of ten or more had the right sign. Within one oxidation state, the 2708 changes were off by 67% of their measured mean size, and 92% of the 1736 of a power of ten or more had the right sign. The check of ωB97M-V, whose marks were 2 powers of ten, 50% and 85%, was missed."], "members": [{"member": "n = 1", "note": "[Cu(H₂O)₆]²⁺ + C₂H₃N₃ ⇌ [Cu(C₂H₃N₃)(H₂O)₅]²⁺ + H₂O.", "ωB97M-V": 3.3, "PBE0-D3(BJ)": 3.2, "r²SCAN-D4": 3.4}, {"member": "n = 2", "note": "[Cu(C₂H₃N₃)(H₂O)₅]²⁺ + C₂H₃N₃ ⇌ [Cu(C₂H₃N₃)₂(H₂O)₃]²⁺ + 2 H₂O.", "ωB97M-V": 4.6, "PBE0-D3(BJ)": 5.5, "r²SCAN-D4": 4.9}], "agreement": {"margin": 0.5, "all methods": {"on_each_member's_sign": {"agree": 2, "disagree": 0}, "on_each_pair's_order": {"agree": 1, "disagree": 0}}, "PBE0-D3(BJ) against ωB97M-V": {"on_each_member's_sign": {"agree": 2, "disagree": 0}, "on_each_pair's_order": {"agree": 1, "disagree": 0}, "mean_difference": 0.4, "mean_absolute_difference_as_percent_of_the_mean_size": 12.7, "mean_absolute_difference_in_changes_between_members_as_percent_of_their_mean_size": 76.9}, "r²SCAN-D4 against ωB97M-V": {"on_each_member's_sign": {"agree": 2, "disagree": 0}, "on_each_pair's_order": {"agree": 1, "disagree": 0}, "mean_difference": 0.2, "mean_absolute_difference_as_percent_of_the_mean_size": 5.1, "mean_absolute_difference_in_changes_between_members_as_percent_of_their_mean_size": 15.4}}}, {"quantity": "log₁₀ K of binding, with no outer waters", "methods_and_checks": ["Single points in def2-TZVPD and SMD water, with any CCSD(T) in a local approximation (DLPNO) and near its basis limit, on B3LYP-D4's structures and vibrations of the lowest forms that a learned potential proposed, at 25 °C. Each species' form was chosen by ωB97M-V, allowing for outer waters, and so needn't be its lowest without them, or in another method. Against 553 binding constants that were measured, or follow from measured constants, ωB97M-V's values with no outer waters were 9.3 powers of ten off on average (185% of their mean size), with a mean error of +9.3. The other methods' average misses were: PBE0-D3(BJ) 10.0, r²SCAN-D4 10.1, LC-ωPBE-D3(BJ) 10.4, CCSD(T) 9.1 (on 188). Between like-charged cases that differ only in the ion or the ligand, the 2741 changes were off by 121% of their measured mean size, and 93% of the 1754 of a power of ten or more had the right sign. Within one oxidation state, the 2708 changes were off by 120% of their measured mean size, and 93% of the 1736 of a power of ten or more had the right sign. The check of ωB97M-V, whose marks were 2 powers of ten, 50% and 85%, was missed."], "members": [{"member": "n = 1", "note": "[Cu(H₂O)₆]²⁺ + C₂H₃N₃ ⇌ [Cu(C₂H₃N₃)(H₂O)₅]²⁺ + H₂O.", "ωB97M-V": 3.5, "PBE0-D3(BJ)": 4.2, "r²SCAN-D4": 4.2, "LC-ωPBE-D3(BJ)": 5.1}, {"member": "n = 2", "note": "[Cu(C₂H₃N₃)(H₂O)₅]²⁺ + C₂H₃N₃ ⇌ [Cu(C₂H₃N₃)₂(H₂O)₃]²⁺ + 2 H₂O.", "ωB97M-V": 2.2, "PBE0-D3(BJ)": 3.3, "r²SCAN-D4": 2.5, "LC-ωPBE-D3(BJ)": 4.7}], "agreement": {"margin": 0.5, "all methods": {"on_each_member's_sign": {"agree": 2, "disagree": 0}, "on_each_pair's_order": {"agree": 0, "disagree": 0, "too_close_to_tell": 1}}, "PBE0-D3(BJ) against ωB97M-V": {"on_each_member's_sign": {"agree": 2, "disagree": 0}, "on_each_pair's_order": {"agree": 1, "disagree": 0}, "mean_difference": 0.9, "mean_absolute_difference_as_percent_of_the_mean_size": 31.6, "mean_absolute_difference_in_changes_between_members_as_percent_of_their_mean_size": 30.8}, "r²SCAN-D4 against ωB97M-V": {"on_each_member's_sign": {"agree": 2, "disagree": 0}, "on_each_pair's_order": {"agree": 1, "disagree": 0}, "mean_difference": 0.5, "mean_absolute_difference_as_percent_of_the_mean_size": 17.5, "mean_absolute_difference_in_changes_between_members_as_percent_of_their_mean_size": 30.8}, "LC-ωPBE-D3(BJ) against ωB97M-V": {"on_each_member's_sign": {"agree": 2, "disagree": 0}, "on_each_pair's_order": {"agree": 0, "disagree": 0, "too_close_to_tell": 1}, "mean_difference": 2.05, "mean_absolute_difference_as_percent_of_the_mean_size": 71.9, "mean_absolute_difference_in_changes_between_members_as_percent_of_their_mean_size": 69.2}}}, {"quantity": "the product's shortest bond from the centre to that ligand, in Å", "methods_and_checks": ["B3LYP-D4 in C-PCM water, with no outer waters. Each species' form was chosen by ωB97M-V, allowing for outer waters, and so needn't be its lowest without them, or in another method."], "members": [{"member": "n = 1", "note": "In [Cu(C₂H₃N₃)(H₂O)₅]²⁺.", "B3LYP-D4": 1.977}, {"member": "n = 2", "note": "In [Cu(C₂H₃N₃)₂(H₂O)₃]²⁺.", "B3LYP-D4": 1.975}]}]}